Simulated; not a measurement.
{"formula": "C8H6Cd2I4N4", "space_group": "P2_1/c", "property": "refractive index and optical absorption", "method": {"name": "r²SCAN+rVV10 by independent particles, moved to HSE06's gap, without excitons, local fields, phonons or spin–orbit coupling", "program": "dft", "known_error": "In our tests on 54 crystals with direct gaps over 1.2 eV, it missed the refractive index measured below the gap by 3% on average, while Abbe numbers were about a quarter too high, and absorption near the edge was often only half the measured."}, "notes": ["Local fields would lower the index and the absorption most for light polarised perpendicular to its layers. In our tests on four layered semiconductors, that index less the one within the layers was 0.2 to 0.6 too high, so a large birefringence may be half the real one, and a small one many times too small or of the wrong sign. If p, d or f levels of I form a band edge, spin–orbit coupling mixes them, which can brighten a weak or forbidden transition, though not one that parity forbids, and can shrink the spread between polarisations.", "The onsets share the error of HSE06's gap. In our tests on 150 semiconductors to which it gave 1 to 4 eV, HSE06 missed the measured gap by 0.3 eV on average, and was up to about 1 eV too narrow in ionic ones.", "Coordinates of k are in the reciprocal axes of the conventional cell.", "The remaining notes are on the crystal's structure and ground state.", "The gap in r²SCAN+rVV10 is typically 20 to 30% too narrow, by our tests.", "With spin–orbit coupling a gap in r²SCAN+rVV10 is usually too narrow, so it needn't be nearer the real one than the gap without."], "caution": "Some of these results are doubtful; see the notes after them.", "values": {"refractive_index_at_long_wavelengths": 2.07, "electronic_permittivity": 4.27, "refractive_index_at_589_nm": 2.19, "refractive_index_at_589_nm_by_polarisation": {"at 37° from a": 2.1, "along b": 2.2, "at 11° from c": 2.26}, "birefringence_at_long_wavelengths": 0.131, "birefringence_at_589_nm": 0.165, "abbe_number": null, "onset_of_direct_absorption_at_1_per_μm_eV": 2.39, "onset_above_band_gap_eV": 0.05, "onset_of_direct_absorption_at_10_per_μm_eV": 3.83, "direct_absorption_at_589_nm_per_μm": 0, "efficiency_of_an_ideal_solar_cell_0.5_μm_thick_by_direct_absorption_percent": 13.2}, "structure": {"cell": {"a": 7.889, "b": 14.292, "c": 7.687, "beta": 115.89}, "sites": [["Cd", "4e", 0.0275, 0.263, 0.4162], ["C", "4e", 0.3228, 0.5926, 0.8556], ["C", "4e", 0.3673, 0.6466, 0.2019], ["C", "4e", 0.4513, 0.5409, 0.014], ["C", "4e", 0.4786, 0.5727, 0.1943], ["N", "4e", 0.22, 0.662, 0.8726], ["N", "4e", 0.237, 0.687, 0.0459], ["H", "4e", 0.2978, 0.5779, 0.7082], ["H", "4e", 0.3796, 0.6726, 0.3392], ["H", "4e", 0.4206, 0.0421, 0.1716], ["I", "4e", 0.0012, 0.0965, 0.1764], ["I", "4e", 0.2872, 0.158, 0.7736]], "relaxed_in": "r²SCAN+rVV10", "starting_structure": "a measured one from the Crystallography Open Database"}, "ground_state": {"method": "r²SCAN+rVV10", "program": "dft", "energy_above_hull_meV_per_atom": 257, "magnetic_order": "none"}, "notes_on_the_results": {"notes": ["Every transition is moved up by 0.69 eV, which makes the least direct gap 2.37 eV, as in HSE06. That is also its band gap, to within 0.02 eV.", "The transition across r²SCAN+rVV10's least direct gap, at a point near k = (0.11, 0.12, −0.18), is weak: its Kane energy 2|p|²/m is 0.03 eV, as a mean over polarisations. The first transition at that point whose mean Kane energy is 1 eV or more lies 2.07 eV higher.", "Some polarisation reaches 1 per μm at 2.37 eV, and at 2.48 eV all of them do, a spread of 0.11 eV. The first polarisation lies at 15° from c and the last at 53° from a, 78° apart.", "Up to 9 eV, the mean ε₂, smoothed by 0.1 eV, has peaks of 4.1 at 4.7 eV, 4.4 at 5.4 eV, 3.8 at 6.3 eV and 5.4 at 7.6 eV.", "The mean index rises by 0.0387 from 656 to 486 nm, for an Abbe number of 30.8, which doesn't count, since the crystal absorbs at or near those wavelengths.", "Sunlight (AM1.5G) offers 8.2 mA/cm² above the band gap of 2.35 eV, of which a film 500 nm thick on a mirror, with no reflection at its front, absorbs 7.0. With only the radiative loss of a perfect absorber with that gap, a film's efficiency would be 13.2%.", "Spin–orbit coupling, which is left out, narrows the least direct gap by 0.20 eV, and may move the onsets by as much.", "The remaining notes are on the crystal's structure and ground state.", "The ground state's band edges weren't searched for again with spin–orbit coupling, so its gap with that may be too wide."]}, "run_times": {"this_property": ["HSE06 single point with band energies (48 atoms, 12 k-points, bands at 10 k-points): 59 s on 32 vCPUs (AMD EPYC).", "r²SCAN+rVV10 single point with independent-particle optics (48 atoms, 24 k-points, 12-point k-mesh for the optics, 324 bands, k·p interpolation between the k-points): 62 s on 16 vCPUs (AMD EPYC).", "r²SCAN+rVV10 single point with independent-particle optics (48 atoms, 24 k-points, 1 k-point for the optics, 71 empty bands): 37 s on 16 vCPUs (AMD EPYC).", "Together these used 58 vCPU-minutes."]}}